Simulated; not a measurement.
{"formula": "C3H7O5P", "space_group": "P2_1/c", "property": "relaxed structure and formation energy", "method": {"name": "r²SCAN+rVV10", "program": "dft", "known_error": "On molecular and organic crystals with hydrogen in our tests, none with a Hubbard U, it put 14 formation energies 0.1 eV per atom below their measured enthalpies, and made volumes 5% too small, on average. Its competing phases and elements may have used any of our builds. Put on one zero, their energies agreed within 0.13 meV per atom in nine of ten, but about one magnetic run in fifty ended in another state."}, "notes": ["The hull is built from a list of measured and predicted phases of these elements, in the same method. Most of those were relaxed by a learned potential and then loosely by DFT, which in a few left the potential's cell as it was.", "The formation energy leaves out zero-point energy, which matters with so much hydrogen.", "The cohesive energy is relative to free atoms, and not to free molecules.", "An organic compound can lie far above the hull and still keep, since its bonds change only over high barriers.", "The groups are judged by their atoms' distances, and leave out bonds to metals.", "A label such as C1 counts that element's sites, in the structure's order.", "The formation energy is relative to graphite, H₂ molecules, black P (measured enthalpies usually start from red P or else from white P, which lies higher) and O₂ molecules.", "Our list of phases has no other structure of this formula, so none was compared.", "In a crystal of molecules, the gap in r²SCAN+rVV10 was typically 35 to 45% narrower than by G₀W₀ in our tests."], "structure": {"cell": {"a": 5.815, "b": 5.153, "c": 19.462, "beta": 103.31}, "sites": [["C", "4e", 0.047, 0.2148, 0.4432], ["C", "4e", 0.0677, -0.0065, 0.395], ["C", "4e", 0.3203, 0.5764, 0.8936], ["H", "4e", 0.0297, 0.1709, 0.5903], ["H", "4e", 0.0358, 0.5519, 0.1571], ["H", "4e", 0.049, 0.4455, 0.288], ["H", "4e", 0.1849, 0.5758, 0.5261], ["H", "4e", 0.3453, 0.0706, 0.2091], ["H", "4e", 0.4081, 0.6885, 0.9399], ["H", "4e", 0.4253, 0.0985, 0.3924], ["P", "4e", 0.3309, 0.756, 0.8161], ["O", "4e", 0.1742, 0.7315, 0.5569], ["O", "4e", 0.2123, 0.473, 0.3186], ["O", "4e", 0.2165, 0.1657, 0.9785], ["O", "4e", 0.2137, 0.6112, 0.7496], ["O", "4e", 0.4014, 0.198, 0.1768]], "relaxed_in": "r²SCAN+rVV10", "before_relaxation": {"source": "a measured one from the Crystallography Open Database", "space_group": "P2_1/c", "cell": {"a": 5.77, "b": 5.316, "c": 20.36, "beta": 101.44}, "sites": [["C", "4e", 0.0446, 0.2283, 0.4417], ["C", "4e", 0.0623, 0.022, 0.3924], ["C", "4e", 0.3155, 0.548, 0.8884], ["H", "4e", 0.0214, 0.117, 0.5934], ["H", "4e", 0.0332, 0.58, 0.1522], ["H", "4e", 0.0697, 0.501, 0.2917], ["H", "4e", 0.1785, 0.576, 0.5295], ["H", "4e", 0.367, 0.115, 0.206], ["H", "4e", 0.3989, 0.648, 0.9269], ["H", "4e", 0.4091, 0.103, 0.3881], ["P", "4e", 0.3242, 0.7241, 0.8146], ["O", "4e", 0.1732, 0.7095, 0.5582], ["O", "4e", 0.196, 0.5214, 0.3188], ["O", "4e", 0.2146, 0.1729, 0.9774], ["O", "4e", 0.218, 0.5824, 0.7521], ["O", "4e", 0.4105, 0.219, 0.1795]]}}, "values": {"formation_energy_eV_per_atom": -0.973, "energy_above_hull_meV_per_atom": 93, "cohesive_energy_eV_per_atom": 4.55, "band_gap_eV": 5.59, "gap_is_direct": false, "least_direct_gap_eV": 5.7, "density_g_per_cm3": 1.8, "volume_Å3_per_atom": 8.87, "magnetic_order": "none", "covalent_groups_of_non_metals_per_formula_unit": {"C3H7O5P": 1}, "dimensions_of_bonding": 0, "is_polar": false, "nearest_neighbours_Å": {"H–O": 1.01, "C–H": 1.09, "C–O": 1.23, "P–O": 1.51}, "neighbours": {"C1": "2 O at 1.23 and 1.32 Å (124° apart) and 1 C at 1.50 Å", "C2": "2 H at 1.09 Å (104° apart) and 2 C at 1.50 and 1.52 Å (C–C–C 114°)", "C3": "2 H at 1.09 Å (107° apart), 1 C at 1.52 Å and 1 P at 1.78 Å (C–C–P 111°)", "H1, H2, H6 and H7": "1 C at 1.09 Å", "H3, H4 and H5": "1 O at 1.01 Å, facing 1 O at 1.54 to 1.59 Å (O–H···O 169 to 177°)", "P": "3 O (1 at 1.51, 1 at 1.55 and 1 at 1.56 Å) and 1 C at 1.78 Å", "O1": "1 H at 1.01 Å and 1 C at 1.32 Å", "O2 and O5": "1 H at 1.01 Å and 1 P at 1.55 to 1.56 Å", "O3": "1 C at 1.23 Å", "O4": "1 P at 1.51 Å"}, "lowest_mixture_of_other_formulas": [{"formula": "(H3PO4)2·H2O", "space_group": "P2_1/c", "share_of_atoms": 0.594, "formation_energy_eV_per_atom": -1.559, "structure_is_from": "the Materials Project"}, {"formula": "CH4", "space_group": "I-43m", "share_of_atoms": 0.156, "formation_energy_eV_per_atom": -0.258, "structure_is_from": "the Materials Project"}, {"formula": "C", "share_of_atoms": 0.156}, {"formula": "H2O", "space_group": "R-3", "share_of_atoms": 0.094, "formation_energy_eV_per_atom": -1.067, "structure_is_from": "the Materials Project"}], "energy_above_that_mixture_meV_per_atom": 93}, "measured": ["Measured at 296 K: a = 5.770 Å, b = 5.316 Å, c = 20.360 Å and β = 101.44° (Blanchard et al., The Journal of Physical Chemistry C, 2012; COD 1508526). The relaxed volume is 7.3% smaller. In the measured cell, the relaxed fractional coordinates put every atom but H within 0.28 Å of its measured place, and every H within 0.34 Å. A measured place of H is often rough, above all where it was found with X-rays, which hardly see H and put it too near the atom that it is bonded to.", "Measured: volume 9.56 Å³/atom (296 K, diffraction)."], "notes_on_the_results": {"notes": ["DFT reaches this structure both by itself and after a learned potential has taken the relaxation's first steps. No distortion of lower symmetry was looked for, except any that an order of spins or orbitals brings, so the crystal may be unstable against one.", "Its volume ends 7% smaller than in the measured structure from which it began. The calculation leaves out thermal and zero-point expansion.", "The strongest bonds, judged by their lengths, form separate C₃H₇PO₅ groups, and the shortest contact between those is H–O at 1.54 Å. Between atoms other than H it is O–O at 2.54 Å.", "The relaxed crystal is itself among the listed phases, and the Materials Project or the COD lists a sample in its space group.", "No moments survive from a start with parallel spins.", "The band gap is indirect, from Γ to the zone-boundary point k = (0.5, 0.5, −0.5). The least direct gap lies at the zone-boundary point k = (0.5, 0.5, 0). Here k is in the reciprocal axes of the conventional cell."]}, "run_times": {"relaxation_and_ground_state": ["The learned potential PET-MAD, first guess at the structure, which DFT may not use (64 atoms): 37 s on 4 vCPUs (AMD EPYC).", "r²SCAN+rVV10 single point, 2 runs (64 atoms, 16 k-points, spin-polarised): 8 s each on 16 vCPUs (AMD EPYC).", "r²SCAN+rVV10 relaxation, 5 runs (64 atoms): from 6 s (18 k-points, 2 steps) to 38 s (12 k-points, 8 steps) on 16 vCPUs, summing to 96 s.", "r²SCAN+rVV10 single point with band energies, 2 runs (64 atoms, 18 k-points): 24 s (bands at 28 k-points) and 26 s (bands at 68 k-points) on 16 vCPUs (Intel Xeon).", "Together these used 46 vCPU-minutes."]}}